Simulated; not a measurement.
{"what": "The passage of one Pt atom through monolayer 1H-MoS₂ with two S vacancies, one in each face and as close as they can be, at 4% biaxial tension.", "series": ["Metals through monolayer 1H-MoS₂ with two S vacancies, one in each face and as close as they can be, at 4% biaxial tension (the metal changes)", "Pt through monolayer 1H-MoS₂ with two S vacancies, one in each face and as close as they can be, under biaxial tension (the strain changes)"], "method": "Plane-wave PAW DFT in our DFT code, with a smooth cutoff about 570 eV, Gaussian smearing of 0.01 eV, a dipole correction and a search for lower electronic states at each minimum and top. Structures, and every value that names no other method, are from r²SCAN+rVV10 on Γ alone, at its own lattice constant. The values of HSE06+rVV10, rev-vdW-DF2, RPBE are single points at those structures, and not their own minima or saddles. HSE06's rVV10 has our DFT code's own fitted damping. RPBE has no dispersion. Each value under energies includes the change that r²SCAN+rVV10 gave on a Γ-centred 3×3 k-mesh. The periodic cell is neutral, with one guest, and the sheet free-standing, with no substrate, metal film or field. Energies are static, with no zero-point or thermal terms, and with collinear spin and no spin–orbit coupling.", "search": "The learned potential PET-MAD-S 1.6 proposed the structures: it dropped the atom on up to ten spots of each face (or of one, where they're alike) and put it at 16 random places in the sheet, all within 2.5 Å of the defect's middle, and relaxed 1 way through, of which 1 had its minima relaxed in DFT. The minima and tops given here were then relaxed in r²SCAN+rVV10, with every atom free and the cell fixed, the tops by a climbing elastic band. The atom was also dropped into the widest channel, and straight over the potential's best landing, in r²SCAN+rVV10 itself. The path is the lowest over all those hops, which may be joined through copies by symmetry. Hops that looked far lower than the highest weren't climbed. No path was tried on which the atom stays behind in place of one of the sheet's, so a lower route may exist. The landings and the path were chosen on the coarser k-mesh. In choosing the deepest minimum, two more within 0.15 eV of the lowest were also compared on the finer one.", "lab_check": "The barriers are unchecked, as we found no measured one for a metal's passage through a known opening. Against related measurements, mostly on supported sheets or bulk crystals, r²SCAN+rVV10 missed two of our marks. Taking a top under the free atom's energy plus 0.3 eV as passable, it gave 4 of 5 reported outcomes (3 of them inferred with DFT's help), but not the only one that was blocked, Au at bilayer silica. For K on graphene it gave a binding 46% (0.46 eV) stronger, and a height just over 7% lower, than those on graphite, against marks of 25% and 7%. It met our marks on 6 bond lengths in graphene's holes (1.2% off on average; 4 are EXAFS fits of N-doped carbon powders) and on adatoms' sites and magnetism (5 of 6 right, but not Co's site).", "known_errors": "The search can miss a lower path or minimum. A second one, with other random starts and twice the effort, moved 5 of 58 random cases' barriers by over 0.1 eV: one down by 0.4 eV (53%), and four up by 8 to 14%. Another learned potential led DFT to a barrier over 0.1 eV lower in 2 of 27 (by 4 to 5%), and to such a deeper minimum in 1 of 28 (by 7% of its binding). Cells about twice as large moved 10 barriers by 0.05 eV on average (1.5% of their mean, but 45% of the smallest), and their binding energies by up to 7%, though the cases that depend most on the k-mesh weren't among them. In 4 cases VASP, on the same structures, differed by up to 0.02 eV in the barrier (at most 8%) and up to 0.13 eV in the binding energy (29% of that one).", "definitions": "A minimum counts if the guest has pulled none of the sheet's atoms from its place and lies within 3.3 Å of the defect's axis, or else only where no other was found. A landing is the lowest such one that an atom dropped from that side relaxed into, which can lie within the sheet, or at which the proposed paths stopped at over 2.1 Å from the middle on that side, if the way from there has the same top. A barrier is the path's top over that landing, so it leaves out the energy to get away again afterwards. The binding energy is the free atom's and the empty sheet's, less that of the deepest minimum that counts, which needn't lie on the path. A height is over the sheet's middle plane, as that lies about the atom. The solid metal is fcc Pt.", "doubts": ["Some of these results are doubtful; see the notes after them."], "empty_sheet": {"cell": "Mo27S52", "unstrained_lattice_constant_A": 3.172, "faces_are_alike": true, "widest_straight_channel_radius_to_the_nuclei_A": 1.82, "cell_moment_muB": {"r²SCAN+rVV10": 0.0, "HSE06+rVV10": 0.0, "rev-vdW-DF2": 0.0, "RPBE": 0.0}, "highest_filled_and_lowest_empty_level_from_the_upper_vacuum_eV": {"r²SCAN+rVV10": [-5.85, -5.18], "HSE06+rVV10": [-6.15, -5.05]}, "about": "This is the lowest form that was found from starts near the plain cut. One whose atoms have hopped to other sites could be lower.", "largest_move_as_the_opening_relaxed_A": 0.15}, "free_atom_moment_muB": {"r²SCAN+rVV10": 2.0, "HSE06+rVV10": 2.0, "rev-vdW-DF2": 2.0, "RPBE": 2.0}, "outcome": "In r²SCAN+rVV10 the opening holds the atom 2.6 eV more tightly than the perfect sheet does, so getting away costs more than passing.", "energies": {"barrier_from_above_eV": {"r²SCAN+rVV10": 0.34, "HSE06+rVV10": 0.02, "rev-vdW-DF2": 0.64, "RPBE": 0.73}, "binding_energy_eV": {"r²SCAN+rVV10": 6.03, "HSE06+rVV10": 5.91, "rev-vdW-DF2": 5.89, "RPBE": 4.8}, "top_over_the_free_atom_eV": {"r²SCAN+rVV10": -5.69, "HSE06+rVV10": -5.89, "rev-vdW-DF2": -5.26, "RPBE": -4.06}, "deepest_minimum_over_the_solid_metal_eV": {"r²SCAN+rVV10": 0.08}, "top_over_the_solid_metal_eV": {"r²SCAN+rVV10": 0.42}, "deepest_minimum_over_an_adatom_on_the_perfect_sheet_eV": {"r²SCAN+rVV10": -2.63, "HSE06+rVV10": -2.76, "rev-vdW-DF2": -2.53, "RPBE": -2.37}, "top_over_an_adatom_on_the_perfect_sheet_eV": {"r²SCAN+rVV10": -2.29, "HSE06+rVV10": -2.74, "rev-vdW-DF2": -1.89, "RPBE": -1.64}}, "agreement": {"barrier_from_above": "The 4 functionals span 0.71 eV (209% of r²SCAN+rVV10's value), and agree on the sign.", "binding_energy": "The 4 functionals span 1.23 eV (20% of r²SCAN+rVV10's value), and agree on the sign.", "top_over_the_free_atom": "The 4 functionals span 1.83 eV (32% of r²SCAN+rVV10's value), and agree on the sign."}, "landing_from_above": {"height_A": 1.79, "nearest_neighbours_A": {"Mo": [2.6, 2.6, 2.6]}, "guest_hirshfeld_moment_muB": 0.0, "guest_bader_charge_e": -0.48, "largest_move_of_a_sheet_atom_A": 0.15, "cell_moment_muB": {"r²SCAN+rVV10": 0.0, "HSE06+rVV10": 0.0, "rev-vdW-DF2": 0.0, "RPBE": 0.0}, "highest_filled_and_lowest_empty_level_from_the_upper_vacuum_eV": {"r²SCAN+rVV10": [-5.75, -5.07], "HSE06+rVV10": [-6.05, -5.05]}}, "top_of_the_path": {"height_A": 1.22, "nearest_neighbours_A": {"Mo": [2.49, 2.49, 2.52]}, "guest_hirshfeld_moment_muB": 0.19, "guest_bader_charge_e": -0.67, "largest_move_of_a_sheet_atom_A": 0.45, "cell_moment_muB": {"r²SCAN+rVV10": 0.0, "HSE06+rVV10": 0.0, "rev-vdW-DF2": 2.0, "RPBE": 2.0}, "about_the_moments": "On the finer k-mesh r²SCAN+rVV10 gives the cell 2.0 μB, so these moments, and the splitting of any levels, come partly from the coarser one.", "highest_filled_and_lowest_empty_level_from_the_upper_vacuum_eV": {"r²SCAN+rVV10": [-5.76, -5.39], "HSE06+rVV10": [-6.14, -5.28]}, "energy_of_bending_the_sheet_alone_eV": 1.19}, "path": {"about": "From above to below, in r²SCAN+rVV10, without the finer mesh. Energies count from the landing from above, and the images' include the smearing's entropy.", "steps": [{"minimum_eV": 0.0, "height_A": 1.79, "nearest_neighbours_A": {"Mo": [2.6, 2.6, 2.6]}}, {"hop": "climbed", "top_eV": 0.27, "images_height_A": [1.79, 1.58, 1.22, 0.62, 0.01], "images_eV": [0.0, 0.08, 0.27, 0.15, 0.11], "images_cell_moment_muB": [0.0, 0.0, 0.0, 0.0, 0.0]}, {"minimum_eV": 0.11, "height_A": 0.01, "nearest_neighbours_A": {"Mo": [2.35, 2.35, 2.35]}}, {"hop": "climbed", "top_eV": 0.27, "images_height_A": [0.01, -0.44, -0.77, -1.22, -1.79], "images_eV": [0.11, 0.22, 0.15, 0.27, 0.0], "images_cell_moment_muB": [0.0, 0.0, 0.0, 0.0, 0.0], "its_dips_relaxed": [{"minimum_eV": 0.08, "height_A": -0.55, "nearest_neighbours_A": {"Mo": [2.38, 2.39, 2.39]}}]}, {"minimum_eV": 0.0, "height_A": -1.79, "nearest_neighbours_A": {"Mo": [2.6, 2.6, 2.6]}}], "crosses_this_far_from_the_axis_A": 0.0}, "structures": {"about": "Cartesian positions in Å, from r²SCAN+rVV10, of the guest and of 24 of the sheet's atoms about its way.", "cell": [[14.847, 8.572, 0.0], [-14.847, 8.572, 0.0], [0.0, 0.0, 17.0]], "empty": ["Mo 3.23 -1.87 0.00", "Mo 1.52 0.88 0.00", "S 3.18 0.02 1.52", "S 3.18 0.02 -1.52", "Mo 4.91 0.96 0.00", "Mo -1.52 0.88 0.00", "Mo -3.28 3.77 0.00", "S -1.61 2.75 1.52", "S -1.61 2.75 -1.52", "Mo 0.00 3.73 0.00", "S 1.61 2.75 1.52", "S 1.61 2.75 -1.52", "Mo 3.28 3.77 0.00", "Mo -1.62 -4.73 0.00", "Mo -3.23 -1.87 0.00", "S -1.57 -2.77 1.52", "S -1.57 -2.77 -1.52", "Mo 1.62 -4.73 0.00", "Mo 0.00 -1.75 0.00", "S 1.57 -2.77 1.52", "S 1.57 -2.77 -1.52", "Mo -4.91 0.96 0.00", "S -3.18 0.02 1.52", "S -3.18 0.02 -1.52"], "landing_from_above": ["Pt 0.00 0.00 1.80", "Mo 3.26 -1.88 0.02", "Mo 1.65 0.95 0.02", "S 3.26 0.03 1.53", "S 3.23 0.01 -1.51", "Mo 4.94 0.96 0.00", "Mo -1.65 0.95 0.02", "Mo -3.30 3.80 0.00", "S -1.65 2.81 1.53", "S -1.63 2.80 -1.51", "Mo 0.00 3.76 0.02", "S 1.65 2.81 1.53", "S 1.63 2.80 -1.51", "Mo 3.30 3.80 0.00", "Mo -1.64 -4.76 0.00", "Mo -3.26 -1.88 0.02", "S -1.61 -2.84 1.53", "S -1.61 -2.81 -1.51", "Mo 1.64 -4.76 0.00", "Mo 0.00 -1.90 0.02", "S 1.61 -2.84 1.53", "S 1.61 -2.81 -1.51", "Mo -4.94 0.96 0.00", "S -3.26 0.03 1.53", "S -3.23 0.01 -1.51"], "top_of_the_path": ["Pt 0.06 -0.04 1.24", "Mo 3.31 -1.91 0.03", "Mo 1.86 1.17 0.02", "S 3.36 0.02 1.53", "S 3.32 0.01 -1.51", "Mo 5.00 0.95 -0.01", "Mo -1.88 1.09 0.08", "Mo -3.31 3.86 0.01", "S -1.67 2.94 1.57", "S -1.67 2.87 -1.51", "Mo 0.03 3.81 0.01", "S 1.72 2.96 1.55", "S 1.69 2.93 -1.56", "Mo 3.33 3.89 -0.02", "Mo -1.70 -4.83 -0.02", "Mo -3.29 -1.93 0.01", "S -1.70 -2.97 1.55", "S -1.69 -2.93 -1.56", "Mo 1.67 -4.80 -0.01", "Mo -0.08 -2.20 0.02", "S 1.66 -2.92 1.53", "S 1.65 -2.88 -1.51", "Mo -4.99 0.93 0.01", "S -3.38 -0.02 1.57", "S -3.32 0.01 -1.51"]}, "notes_on_the_results": {"doubts": ["The finer k-mesh moved r²SCAN+rVV10's barrier from 0.27 to 0.34 eV, so it probably depends on the cell's size too."]}, "run_times": ["relaxation with r²SCAN+rVV10 in our DFT code (3 atoms): 6 s on 8 vCPUs (AMD EPYC).", "starting structures, relaxed by the learned potential PET-MAD-S 1.6 (79 atoms): 63 s on 4 vCPUs (AMD EPYC).", "r²SCAN+rVV10 relaxations in our DFT code, with searches for lower electronic states, 21 runs (79 to 80 atoms): 174 to 1,066 s each on 16 vCPUs (AMD EPYC, Intel Xeon).", "a search for resting places and paths, by the learned potential PET-MAD-S 1.6 (80 atoms): 178 s on 8 vCPUs (AMD EPYC).", "r²SCAN+rVV10 climbing elastic band in our DFT code, with a search for lower electronic states at its top, 4 runs (80 atoms): 1,952 to 6,158 s each on 16 vCPUs (AMD EPYC, Intel Xeon).", "single points in our DFT code, with searches for lower electronic states, by r²SCAN+rVV10, rev-vdW-DF2, RPBE, 6 runs (1 to 80 atoms): 229 to 2,260 s each on 16 vCPUs (AMD EPYC, AMD EPYC 9755, Intel Xeon 6975P-C).", "HSE06+rVV10 single point in our DFT code, started from r²SCAN+rVV10's, with searches for lower electronic states, 2 runs (80 atoms): 87 to 152 s each on one H100.", "single points in our DFT code, with searches for lower electronic states, by r²SCAN+rVV10 (79 atoms): 1,076 s on 16 vCPUs (Intel Xeon).", "HSE06+rVV10 single point in our DFT code, started from r²SCAN+rVV10's, with searches for lower electronic states, 2 runs (1 to 79 atoms): 45 to 60 s each on one H200.", "r²SCAN+rVV10 relaxation of the solid metal in our DFT code (1 atoms): 10 s on 8 vCPUs (AMD EPYC)."]}